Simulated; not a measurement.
{"material": "amorphous Si₄₉Y₃₀Al₂₁ oxynitride with 18% N", "nominal_atomic_percent": {"Al": 8.07, "N": 11.08, "O": 50.47, "Si": 18.84, "Y": 11.53}, "how_its_cells_were_made": "The learned potential PET-MAD-S 1.6 cooled 6 melts of about 99 atoms (starting temperature 3600 to 4300 K) at 79 to 94 K/ps, with its pressure corrected to DFT's, to 45% of their starting temperature, and then to 300 K in a few ps. VASP, in r²SCAN+rVV10 without spin, then relaxed each glass's atoms and volume at 0 K. Springs kept the hot anions from pairing. So fast a quench leaves more disorder than a real glass has, and the composition may really crystallise or unmix.", "cell": "Number 1 of 6. One cell's values scatter about the glass's.", "atoms_in_the_cell": {"Al": 8, "N": 11, "O": 50, "Si": 19, "Y": 11}, "structure": {"method": "A learned potential's quench, last relaxed in r²SCAN+rVV10 by our DFT code.", "cubic_cell_side_angstrom": 10.791, "positions_angstrom": {"Al": [[6.57, 5.92, 8.22], [9.82, 7.31, 7.86], [9.55, 9.13, 10.03], [7.86, 3.13, 7.28], [0.79, 4.61, 7.32], [2.24, 2.28, 0.1], [3.79, 8.55, 5.8], [6.99, 8.55, 0.78]], "N": [[3.89, 0.54, 2.74], [2.48, 5.38, 7.35], [5.12, 3.0, 3.21], [8.95, 4.44, 0.23], [3.62, 2.27, 9.81], [0.84, 7.17, 8.59], [3.74, 2.96, 6.75], [4.64, 1.0, 5.26], [9.3, 6.9, 9.64], [0.66, 5.48, 0.21], [0.32, 8.5, 0.12]], "O": [[5.31, 1.13, 7.86], [3.37, 4.96, 3.45], [10.26, 0.98, 2.08], [1.83, 0.79, 1.0], [7.81, 6.98, 1.12], [8.69, 1.83, 0.25], [7.42, 9.2, 4.95], [10.29, 5.81, 6.66], [3.34, 7.12, 9.6], [2.96, 8.2, 7.34], [5.48, 0.04, 9.98], [0.75, 0.53, 7.28], [8.5, 7.77, 6.62], [1.61, 1.6, 3.74], [6.83, 5.64, 9.91], [3.27, 10.48, 8.78], [4.86, 5.15, 5.67], [4.29, 4.81, 1.02], [2.8, 2.9, 1.77], [0.38, 2.66, 0.02], [8.93, 3.65, 5.66], [9.99, 1.11, 5.37], [5.36, 8.21, 0.3], [6.56, 0.65, 3.47], [0.43, 4.25, 2.73], [8.23, 5.84, 4.71], [7.92, 9.52, 10.43], [5.04, 5.07, 8.14], [9.99, 9.13, 8.2], [10.32, 0.11, 10.14], [7.81, 5.06, 7.29], [6.53, 3.13, 0.82], [6.55, 7.64, 8.09], [5.13, 9.17, 3.67], [6.55, 2.77, 6.1], [5.77, 5.99, 3.43], [1.85, 6.64, 2.17], [2.93, 8.9, 2.21], [7.02, 2.86, 8.8], [10.11, 8.85, 4.11], [0.69, 3.01, 6.46], [10.21, 6.7, 2.39], [5.36, 8.89, 6.48], [10.72, 4.18, 8.77], [7.35, 9.18, 2.39], [3.62, 7.22, 4.72], [9.16, 1.91, 7.72], [2.85, 9.75, 4.81], [7.57, 10.1, 7.38], [8.37, 3.24, 2.65]], "Si": [[7.0, 8.69, 6.78], [4.4, 5.91, 4.3], [10.52, 4.2, 10.35], [0.59, 5.64, 1.98], [10.21, 1.24, 0.51], [6.6, 9.84, 3.67], [0.21, 6.95, 10.18], [3.96, 4.59, 6.96], [2.44, 6.86, 8.2], [8.07, 3.17, 1.04], [5.07, 1.39, 3.69], [8.23, 5.99, 10.66], [4.32, 0.89, 9.19], [4.02, 3.93, 2.37], [5.13, 2.02, 6.48], [8.89, 5.24, 6.02], [3.66, 9.76, 3.34], [10.49, 1.73, 6.81], [2.47, 1.36, 2.4]], "Y": [[6.86, 4.06, 4.13], [5.35, 3.78, 10.02], [2.46, 1.31, 5.77], [0.74, 8.58, 2.4], [1.24, 9.72, 8.92], [3.73, 6.96, 1.07], [8.5, 7.48, 3.38], [4.83, 8.79, 9.02], [7.47, 0.71, 9.16], [9.49, 9.82, 5.93], [10.26, 2.55, 3.64]]}}, "density": {"method": "The volume that VASP's r²SCAN+rVV10 gave after the learned potential's quench.", "known_error": "It was 4% from the measured density (root mean square) in 45 oxide glasses and dense films.", "g_per_cm3": 3.54}, "thermal_conductivity": {"method": "Calculated by the harmonic theory of Allen and Feldman, in r²SCAN+rVV10 without spin, by our plane-wave PAW DFT code. That relaxed the cell's atoms again at its volume, to 0.003 eV/Å, and found its force constants by perturbation theory, at 500 eV and Γ. They were interpolated to 4×4×4 wavevectors, with the long-ranged forces of the Born charges. A mode's diffusivity sums its couplings to the others by the heat flux, and we gave that sum's delta function a Gaussian's standard deviation of 1.4 meV, which is four spacings of the lower half of the modes. The modes have Bose–Einstein statistics, and the structure is frozen at every temperature. Anharmonicity, the long free paths of sound waves, any electrons' heat and a film's interfaces are left out.", "known_error": "It usually reads low, and it failed its check on films. For about 55 bulk oxide glasses at room temperature, it gave a median 0.8 of the measured value, and 0.65 to 1.1 for eight in ten. About a quarter of those were measured as diffusivities, which we multiplied by our own heat capacities. For 19 oxide and nitride films the median was 0.8 too, but that range was 0.5 to 1.6, and it predicted the changes between one laboratory's films no better than assuming none. In–Zn and In–Ga–Zn oxides read 0.45 to 0.75, and no oxide of Hf or Zr could be checked. Other temperatures are nearly unchecked, and the cold values can be much lower still, as Si₃N₄'s was at 100 K.", "at_300_k_w_per_m_k": 0.845, "along_x_y_and_z_at_300_k_w_per_m_k": [0.896, 0.867, 0.773], "by_temperature_w_per_m_k": {"100 K": 0.403, "150 K": 0.571, "200 K": 0.692, "250 K": 0.78, "300 K": 0.845, "400 K": 0.933, "500 K": 0.986, "600 K": 1.02}}, "dielectric_response": {"method": "Perturbation theory in r²SCAN+rVV10 by our DFT code, on a shifted 2×2×2 mesh, with the ions' part from the harmonic modes at Γ. One soft mode can dominate that part in a cell.", "known_error": "These weren't themselves checked against measurements. In 356 oxide cells both constants were a median 2% above those of a method in VASP, whose static constant erred by about 25% against measured oxides. That one was 1.6 to 1.8 times too high for five of nine films with much La or Zr, and only 0.4 to 0.6 of the four highest measured constants, those of Nb₂O₅, SrTa₂O₆, LaLuO₃ and a bismuth borate.", "electronic_dielectric_constant": 3.15, "static_dielectric_constant": 9.94, "mean_born_charges_e": {"Al": 2.79, "N": -2.23, "O": -1.96, "Si": 3.14, "Y": 3.68}}, "run_times": ["r²SCAN+rVV10 relaxation, perturbation theory with a field and Allen–Feldman sums in our DFT code (99 atoms): 409 s on 16 vCPUs (AMD EPYC)."]}